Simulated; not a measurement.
{"formula": "ScCu6In6", "space_group": "Immm", "property": "plasma frequency and Fermi velocity", "method": {"name": "r²SCAN", "program": "The DFT code and BoltzTraP2 26.3.1", "known_error": "In our tests on 28 metals, its plasma frequencies missed the measured ones by 13% in the median and were mostly too high, most of all in the magnets Fe and FeSn, at 1.7 and 2.6 times the measured."}, "notes": ["BoltzTraP2 interpolated the bands from 2811 irreducible k-points. The sums over the Fermi surface are at 300 K, without spin–orbit coupling. The plasma frequency is Drude's, unscreened. All electrons are taken to have one mean free path λ, which isn't calculated. Correlations that make electrons heavier are left out."], "values": {"plasma_frequency_eV": 5.1, "rms_fermi_velocity_1e5_m_per_s": 8.02, "resistivity_times_mean_free_path_1e-16_ohm_m2": 16.1, "lowest_plasma_frequency_eV": 4.83, "highest_plasma_frequency_eV": 5.55, "resistivity_times_mean_free_path_along_best_axis_1e-16_ohm_m2": 13.4, "resistivity_times_mean_free_path_along_worst_axis_1e-16_ohm_m2": 18.5}, "structure": {"cell": {"a": 5.383, "b": 9.034, "c": 9.1}, "sites": [["Sc", "2a", 0, 0, 0], ["Cu", "4h", 0, 0.2582, 0.5], ["Cu", "8k", 0.25, 0.25, 0.25], ["In", "4g", 0, 0.3343, 0], ["In", "4i", 0, 0, 0.3375], ["In", "4j", 0.5, 0, 0.174]], "relaxed_in": "r²SCAN", "starting_structure": "a calculated one from the Alexandria database"}, "ground_state": {"method": "r²SCAN", "program": "dft", "energy_above_hull_meV_per_atom": 24, "magnetic_order": "none"}, "notes_on_the_results": {"notes": ["The plasma frequency is 5.55 eV along a, 4.88 along c and 4.83 along b, with a root mean square of 5.10. On their own k-mesh, these sums have 0.26 states per eV and atom at the Fermi level.", "The resistivity times λ is 13.4 × 10⁻¹⁶ Ω m² along a, 17.4 along c and 18.5 along b, with a harmonic mean of 16.1."]}, "run_times": {"this_property": ["r²SCAN single point with band energies, 12 runs (13 atoms, 180 k-points): from 10 s (bands at 59 k-points) to 44 s (bands at 937 k-points) on 16 vCPUs (AMD EPYC), summing to 5.8 min.", "BoltzTraP2, band interpolation and Boltzmann transport, 5 runs (13 atoms, 6 bands): from 8 s (59 irreducible k-points) to 53 s (2,811 irreducible k-points) on 4 vCPUs (AMD EPYC), summing to 93 s.", "Together these used 99 vCPU-minutes."]}}